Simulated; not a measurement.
{"formula": "Sb2P5O16", "space_group": "Pc", "property": "vacancy", "of": {"defect": "P vacancy", "charge": 0}, "method": {"name": "r²SCAN supercell, relaxed in a fixed cell", "program": "dft", "known_error": "In 25 pure metals the vacancy's energy was 0.3 eV from the measured one on average and up to 1.1 eV off, and five vacancies other than O's in compounds with a gap were 0.2 to 1.1 eV too low; no alloy or metallic compound was checked, and of magnetic compounds only two oxides, whose O vacancies were 0.3 and 0.9 eV too high."}, "notes": ["Only the neutral defect was calculated, though in a crystal with a gap a charged one may cost less.", "An element's sites are numbered in the order in which the structure lists them.", "The values leave out spin–orbit coupling.", "The remaining notes are on the crystal's structure and ground state.", "r²SCAN can choose the wrong magnetic order, or give one to a crystal that really has none."], "caution": "The crystal's structure or ground state is in some doubt; see the notes after the results.", "structure": {"cell": {"a": 7.311, "b": 10.575, "c": 10.509, "beta": 111.26}, "sites": [["Sb", "2a", 0, 0.1222, 0], ["Sb", "2a", 0.4669, 0.3652, 0.3994], ["P", "2a", 0.1912, 0.102, 0.3428], ["P", "2a", 0.3269, 0.3908, 0.0564], ["P", "2a", 0.5838, 0.0455, 0.3632], ["P", "2a", 0.6064, 0.1911, 0.7445], ["P", "2a", 0.6705, 0.3302, 0.99], ["O", "2a", 0.0754, 0.0586, 0.4285], ["O", "2a", 0.1043, 0.0502, 0.1966], ["O", "2a", 0.1806, 0.2867, 0.9921], ["O", "2a", 0.2208, 0.2438, 0.3459], ["O", "2a", 0.2987, 0.502, 0.9588], ["O", "2a", 0.3386, 0.4313, 0.198], ["O", "2a", 0.4003, 0.0312, 0.41], ["O", "2a", 0.5308, 0.0488, 0.7351], ["O", "2a", 0.5096, 0.2545, 0.6133], ["O", "2a", 0.542, 0.3317, 0.0815], ["O", "2a", 0.5373, 0.2468, 0.8615], ["O", "2a", 0.5958, 0.1752, 0.3156], ["O", "2a", 0.7026, 0.4571, 0.9437], ["O", "2a", 0.7531, 0.0115, 0.9798], ["O", "2a", 0.8302, 0.188, 0.8021], ["O", "2a", 0.8505, 0.2524, 0.0705]], "relaxed_in": "r²SCAN", "starting_structure": "a calculated one from the Materials Project"}, "values": {"formation_energy_with_its_atom_put_in_its_element_eV": null, "element_as": null, "change_of_net_moment_muB": null}, "ground_state": {"method": "r²SCAN", "program": "dft", "energy_above_hull_meV_per_atom": 54, "magnetic_order": "ferromagnetic", "kind_of_order_is_decided_in_this_method": false}, "notes_on_the_results": {"notes": ["Its energy isn't settled. Of the 59 atoms over 5.1 Å away, it moves 5 by more than the 0.5 Å that is allowed. The largest such move is O's 0.76 Å, so the supercell may be too small for it, or the crystal unstable. The crystal itself has a lower form, into which the defect lets it relax. With the atom put back, the supercell of 92 atoms relaxes to 21 meV per atom under the crystal, or 1.93 eV in all. There O has moved furthest, by 0.89 Å, and to within 0.1 Å the space group is P1. In a supercell of 92 atoms that repeats every 10.5 Å, the calculation gave 8.44 eV for the vacancy on P4, against black P (space group Cmce; measured enthalpies usually start from red P or else from white P, which lies higher). The vacancy is set against the supercell relaxed without it, which lies 1.93 eV under the undistorted crystal. The cell's net moment changed by −1.00 μB. A lone vacancy's energy in this crystal may be very different, so nothing here counts as a value. A learned potential (PET-OMat) finds the crystal itself ready to distort, as DFT does, so DFT started from the undistorted crystal. There was no general search for other minima, and one may be lower. 30 further starting structures for DFT, on three of the sites, had a new bond or two between the vacancy's anions, or one anion moved into the empty site. One of the second kind gave the lowest form. Its lead over the other forms may include the crystal's own gain. Such a starting structure might lower another site too.", "The remaining notes are on the crystal's structure and ground state.", "The magnetic order is undecided, since the lowest states are too close to rank with confidence.", "The gap depends on the order: in r²SCAN and on the same k-points, another state, with opposed spins and no net moment, has a gap that is 0.15 eV wider.", "Where a spin is spread over several atoms, as here, the gap in r²SCAN was typically about half of HSE06's in our tests.", "By the formula's charges, its Sb has a partly filled s shell, so in the real crystal those ions may split into two valences, and have no moments. In our tests the lowest forms of BaBiO₃, SrBiO₃ and BiO₂ had two Bi sites and no moments."]}, "run_times": {"this_property": ["The learned potential PET-OMat, relaxations of a supercell with a vacancy (91 atoms, 5 defect positions): 3.7 min on 16 vCPUs (AMD EPYC).", "r²SCAN relaxation in a fixed cell, 37 runs (12 k-points, spin-polarised): from 92 s (91 atoms, 2 steps) to 24 min (91 atoms, 28 steps) on 16 vCPUs, summing to 6.4 h.", "r²SCAN single point, 3 runs (24 k-points): from 41 s (46 atoms, spin-polarised) to 2.0 min (91 atoms, spin-polarised) on 16 vCPUs (AMD EPYC), summing to 4.0 min.", "r²SCAN relaxation in a fixed cell, unconverged (91 atoms, 12 k-points, spin-polarised, 60 steps): 15 min on 16 vCPUs (AMD EPYC).", "Together these used 108 vCPU-hours.", "Its runs, timed or not, include those on the perfect crystal, but not any shared ones behind its element's energy."]}}